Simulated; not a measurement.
{"formula": "Ti6NbRu5", "space_group": "Immm", "property": "Mössbauer parameters", "of": {"nucleus": "99Ru"}, "method": {"name": "r²SCAN", "program": "dft", "known_error": "In our tests its isomer shifts missed 11 measured ones by 0.06 mm/s on average, of a range of 1.9."}, "notes": ["The parameters are for atoms at rest. Velocities are for the γ ray of 89.4 keV. The coupling is eQVzz, for the excited level's tabulated quadrupole moment Q of +231 mb (Stone, IAEA, INDC(NDS)-0833, 2021). A site's number counts its element's sites in the structure's order.", "The isomer shift is against Ru metal, from the density at the nucleus by a straight line that is fitted to the measured shifts of 11 sites. Four of those are complex ions, which we calculated in salts of our own choice. We haven't compared this nucleus's calculated couplings with measured ones."], "values": {"sites": {"Ru1": {"isomer_shift_mm_per_s": 0.06, "quadrupole_coupling_mm_per_s": -0.41, "Vzz_1e21_V_per_m2": -5.34, "asymmetry": 0.29, "Vzz_axis": "along b"}, "Ru2": {"isomer_shift_mm_per_s": 0.06, "quadrupole_coupling_mm_per_s": 0.21, "Vzz_1e21_V_per_m2": 2.69, "asymmetry": 0.51, "Vzz_axis": "along b"}, "Ru3": {"isomer_shift_mm_per_s": 0.02, "quadrupole_coupling_mm_per_s": -0.05, "Vzz_1e21_V_per_m2": -0.61, "asymmetry": 0.61, "Vzz_axis": "along a"}}, "mean_isomer_shift_mm_per_s": 0.04}, "structure": {"cell": {"a": 4.376, "b": 6.185, "c": 13.134}, "sites": [["Ti", "4g", 0, 0.2556, 0], ["Ti", "8l", 0, 0.2478, 0.3309], ["Nb", "2b", 0, 0.5, 0.5], ["Ru", "2c", 0.5, 0.5, 0], ["Ru", "4i", 0, 0, 0.168], ["Ru", "4j", 0.5, 0, 0.3331]], "relaxed_in": "r²SCAN", "starting_structure": "a guess, made by putting other elements into a known structure and scaling its cell"}, "ground_state": {"method": "r²SCAN", "program": "dft", "energy_above_hull_meV_per_atom": 56, "magnetic_order": "none"}, "notes_on_the_results": {"notes": ["By Löwdin's projections, Ru1's d orbitals hold 7.42 electrons, and dxy + dx²−y² − (dxz + dyz)/2 − dz² is −0.02, with z along the axis of Vzz; Ru2's d orbitals hold 7.41 electrons, and dxy + dx²−y² − (dxz + dyz)/2 − dz² is +0.02, with z along the axis of Vzz; Ru3's d orbitals hold 7.45 electrons, and dxy + dx²−y² − (dxz + dyz)/2 − dz² is −0.01, with z along the axis of Vzz. These counts move charge from anions to cations, so they compare only between sites with like neighbours, and to about 0.03 electron. A positive imbalance makes Vzz more positive, but uneven p orbitals, which aren't counted, often outweigh it."]}, "run_times": {"this_property": ["r²SCAN single point with electric field gradients (12 atoms, 1,125 k-points): 13 s on 16 vCPUs (AMD EPYC).", "r²SCAN single point with electric field gradients (12 atoms, 480 k-points): 31 s on 4 vCPUs (AMD EPYC).", "r²SCAN single point (12 atoms, 480 k-points): 49 s on 4 vCPUs (AMD EPYC).", "Together these used 8.8 vCPU-minutes."]}}